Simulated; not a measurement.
{"formula": "Ru2MnSi", "space_group": "Fm-3m", "property": "an error bar on a formation energy", "method": {"name": "BEEF-vdW's ensemble, starting from the crystal as relaxed in r²SCAN", "program": "VASP 6.6.1", "settings": {"compare": "elements"}, "run_in": "BEEF-vdW", "as_run": ["Energies in BEEF-vdW, by VASP. Each spread is one standard deviation over its ensemble of functionals, with the structures and densities held.", "The crystal was relaxed again in BEEF-vdW, from its ground state's magnetic order, and its volume grew by 2.2%."], "by_quantity": ["formation energy: BEEF-vdW, with its ensemble's spread"], "in_general": "The crystal, its elements and competing phases are relaxed in BEEF-vdW, which has an ensemble of variants (Wellendorff et al., 2012). All variants are GGAs with the same dispersion, so their spread misses shared errors. Of our 124 nonmagnetic compounds, 65% had a measured enthalpy within one spread. BEEF-vdW's formation enthalpies averaged 0.18 eV per atom too shallow for insulators, 0.12 for carbides, nitrides and borides, and about right for intermetallics. VASP gives the energies, their parts, forces and stresses, and ASE makes the ensemble's members from the parts. Our own scripts step the structures to their minima, take differences between phases, and work out the members' spread and shares."}, "notes": ["Energies in BEEF-vdW, by VASP. Each spread is one standard deviation over its ensemble of functionals, with the structures and densities held.", "It wasn't set against any competing phase.", "All the ensemble's functionals are GGAs, so its spread leaves out what a U or exact exchange would do to d or f electrons with moments. Our 124 test compounds had no moments."], "values": {"formation_energy_in_BEEF-vdW_in_eV_per_atom": -0.494, "spread_of_the_formation_energy_over_BEEF-vdW's_ensemble_in_eV_per_atom": 0.132}, "structure": {"cell": {"a": 5.883}, "sites": [["Ru", "8c", 0.25, 0.25, 0.25], ["Mn", "4a", 0, 0, 0], ["Si", "4b", 0.5, 0.5, 0.5]], "relaxed_in": "r²SCAN", "starting_structure": "a calculated one from the Materials Cloud three-dimensional crystals database, as copied in the data set Massive Atomic Diversity"}, "notes_on_the_results": {"notes": ["The crystal was relaxed again in BEEF-vdW, from its ground state's magnetic order, and its volume grew by 2.2%.", "Formation energy: −0.494 eV per atom, with a spread of 0.132, from hcp Ru (space group P6_3/mmc), α-Mn (space group I-43m, taken as ferrimagnetic, unlike the real metal) and Si (space group Fd-3m)."], "on_the_method": {"uncertainty_of_the_calculation": {"formation energy": "0.13 eV per atom"}}}, "run_times": {"this_calculation": ["VASP, BEEF-vdW single point, 2 runs (8 atoms, spin-polarised): 39 s (49 k-points, light settings) and 4.4 min (500 k-points) on 16 vCPUs (AMD EPYC).", "The learned potential PET-OMat, finite-difference Hessian to precondition DFT's relaxation, 2 runs (8 atoms): 7 to 8 s each on 4 vCPUs (Intel Xeon).", "VASP, BEEF-vdW relaxation, 2 runs (8 atoms, spin-polarised, 3 steps): 3.5 min (196 k-points) and 13 min (500 k-points) on 16 vCPUs.", "VASP, BEEF-vdW single point with its error ensemble, 3 runs: from 25 s (2 atoms, 8×8×8 k-mesh) to 4.4 min (8 atoms, 500 k-points, spin-polarised) on 16 vCPUs, summing to 5.2 min.", "VASP, BEEF-vdW single point with its error ensemble (29 atoms, 6×6×6 k-mesh, spin-polarised): 30 min on 32 vCPUs (AMD EPYC).", "Together these used 23 vCPU-hours."]}}